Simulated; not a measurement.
{"formula": "CrV3Se6", "space_group": "P-1", "property": "Bader charges", "method": {"name": "r²SCAN, with Bader's analysis of the density", "program": "our DFT code", "known_error": "In our tests on over 100 crystals, our DFT code's and VASP's mean charges of an element differed by 0.01 e in the median, and by about 0.3 e at most, in perchlorates, where our DFT code's match a calculation with all the electrons."}, "notes": ["A Bader charge is not an oxidation state: in a salt it's usually smaller, and in an alloy it also counts how the atoms share the space.", "Our own script averages the atoms' charges, and gives any maximum of the density on a bond between two like atoms of a non-metal or metalloid to those atoms.", "Electrons between the atoms, as in an electride, count as an atom's unless the density has a maximum there.", "The remaining notes are on the crystal's structure and ground state.", "Without a U, r²SCAN can turn an insulating sulfide or selenide with moments into a metal, as r²SCAN did GaV₄S₈ in our tests, though most such metals had no gap in HSE06 either.", "r²SCAN can give a metal moments that are too large, or that the real one lacks, and can choose the wrong order."], "structure": {"cell": {"a": 6.299, "b": 6.202, "c": 6.96, "alpha": 89.56, "beta": 117.48, "gamma": 118.35}, "sites": [["Cr", "1a", 0, 0, 0], ["V", "1g", 0, 0.5, 0.5], ["V", "2i", 0.3534, 0.1993, 0.5287], ["Se", "2i", 0.1517, 0.9082, 0.7419], ["Se", "2i", 0.1756, 0.7656, 0.2663], ["Se", "2i", 0.5056, 0.5973, 0.7576]], "relaxed_in": "r²SCAN", "starting_structure": "a calculated one from the Alexandria database"}, "values": {"mean_charges_e": {"Cr": 1.23, "V": 1.39, "Se": -0.9}, "mean_basin_volumes_Å3": {"Cr": 10.9, "V": 10.5, "Se": 27.0}}, "ground_state": {"method": "r²SCAN", "program": "our DFT code", "energy_above_hull_meV_per_atom": 53, "magnetic_order": "ferromagnetic"}, "run_times": {"this_property": ["Our DFT code, r²SCAN single point with Bader charges (10 atoms, 8×8×8 k-mesh, spin-polarised): 2.1 min on 16 vCPUs (AMD EPYC)."]}}